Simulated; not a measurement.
{"formula": "Nd3Ni13B2", "space_group": "P6/mmm", "property": "sound speeds, the Debye temperature, and rough estimates of the thermal conductivity", "method": {"name": "Christoffel's equation for sound, starting from the crystal as relaxed in PBE+D3", "program": "dft", "run_in": "PBE+D3", "by_quantity": ["Debye temperature, longitudinal speed of sound, transverse speed of sound: PBE+D3, from the elastic constants"], "in_general": "The elastic constants, from strained cells in the ground state's own method, give the speeds and the Debye temperature. Cahill's model gives the conductivity of a glass, and Slack's formula a rough one for the crystal, with no scattering calculated and the anharmonicity guessed from Poisson's ratio. In our test on 51 measured crystals, with r²SCAN's elastic constants, Slack's was typically off by a factor of 2.6, either way. The ground state's own program gives the stresses. Our own scripts fit the elastic constants to them, and apply the published formulas.", "caveats": ["Our PAW files hold the 4f electrons of Nd in the core, as those of a trivalent ion, so its 4f moments and levels are left out unless a method treats that shell by name."]}, "values": {"longitudinal_sound_speed_of_a_polycrystal_in_km/s": 5.5, "shear_sound_speed_of_a_polycrystal_in_km/s": 2.99, "Debye_mean_of_the_sound_speeds_in_km/s": 3.33, "highest_sound_speed_in_any_direction_in_km/s": 5.81, "lowest_sound_speed_in_any_direction_in_km/s": 2.93, "acoustic_impedance_of_a_polycrystal_in_MRayl": 47.9, "Debye_temperature_from_the_elastic_constants_in_K": 423, "least_lattice_thermal_conductivity_at_300_K_by_Cahill's_model_in_W/(m_K)": 1.02, "lattice_thermal_conductivity_at_300_K_by_Slack's_formula_in_W/(m_K)": null}, "structure": {"cell": {"a": 4.978, "c": 10.835}, "sites": [["Nd", "1a", 0, 0, 0], ["Nd", "2e", 0, 0, 0.3278], ["Ni", "3g", 0.5, 0, 0.5], ["Ni", "4h", "1/3", "2/3", 0.3191], ["Ni", "6i", 0.5, 0, 0.1334], ["B", "2c", "1/3", "2/3", 0]], "relaxed_in": "PBE+D3", "starting_structure": "a measured one from the Crystallography Open Database"}, "notes_on_the_results": {"notes": ["Sound, from the elastic constants by the DFT code's PBE+D3: in a polycrystal 5.50 km/s lengthwise and 2.99 in shear, from a bulk modulus of 160 GPa, a shear modulus of 77.7 GPa and a density of 8.69 g/cm³. Its acoustic impedance is 47.9 MRayl.", "The three waves' speeds in km/s are 5.45, 2.94 and 2.93 along a; 5.81, 2.93 and 2.93 along c. Over all directions they range from 2.93 to 5.81.", "Debye temperature: 423 K, from a mean speed of 3.33 km/s, which is over the single crystal's directions and weights the slowest waves most.", "Cahill's model gives 1.02 W/(m K) at 300 K for the conductivity that its lattice would have as a glass, which is roughly the least that it could have.", "In PBE+D3 it is a metal, whose electrons carry and scatter heat, so Slack's estimate is left out."]}, "run_times": {"this_calculation": ["PBE+D3 relaxation in a fixed cell for the elastic constants, 3 runs (36 atoms, 507 k-points, spin-polarised): from 2.4 min (4 steps) to 4.8 min (5 steps) on 16 vCPUs (AMD EPYC), summing to 12 min.", "PBE+D3 relaxation in a fixed cell for the elastic constants, 2 runs (36 atoms, 507 k-points, spin-polarised): 8.7 min (6 steps) and 11 min (5 steps) on 32 vCPUs (AMD EPYC).", "Together these used 14 vCPU-hours."]}}